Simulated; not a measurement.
{"formula": "Nb2Ru3Sn", "space_group": "Cmmm", "property": "magnetic ground state among collinear orders", "method": {"name": "r²SCAN", "program": "dft", "known_error": "On metals with no moment on V to Ni or in an f shell in our tests, it told rightly whether a magnet has a net moment or is an antiferromagnet in 4 of 7, gave moments to 7 of 18 that have no magnetic order, and made weak magnets' moments several times too large. Its competing phases and elements may have used any of our builds. Put on one zero, their energies agreed within 0.13 meV per atom in nine of ten, but about one magnetic run in fifty ended in another state."}, "notes": ["The values leave out spin–orbit coupling."], "structure": {"cell": {"a": 4.359, "b": 13.069, "c": 3.369}, "sites": [["Nb", "4i", 0, 0.3321, 0], ["Ru", "2c", 0.5, 0, 0.5], ["Ru", "4j", 0, 0.1696, 0.5], ["Sn", "2a", 0, 0, 0]], "relaxed_in": "r²SCAN", "starting_structure": "a calculated one from the Alexandria database"}, "values": {"magnetic_order": "none", "kind_of_order_is_decided_in_this_method": true, "net_moment_μB_per_formula_unit": 0.0}, "ground_state": {"method": "r²SCAN", "program": "dft", "energy_above_hull_meV_per_atom": 116}, "notes_on_the_results": {"notes": ["No lower state came from starting with parallel or opposed spins."]}}